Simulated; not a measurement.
{"formula": "AgMgInF6", "space_group": "P4_2nm", "property": "infrared spectrum", "method": {"name": "r²SCAN, from the harmonic vibrations at Γ and the Born charges", "program": "dft", "known_error": "In our tests of r²SCAN on 200 measured infrared and Raman lines of 41 crystals, half of the frequencies were within 1.6% and nine in ten within 7%, soft ones worst, but no intensity was compared with a measurement."}, "notes": ["By symmetry, the optical modes are 3B1 + 9B2, seen in Raman spectra alone; 8A1 + 14E, seen in both Raman and infrared spectra; and 3A2, seen in neither.", "Only a few kinds of bond are examined in naming a mode's motion, so it may also stretch others.", "The lines are at their harmonic, transverse frequencies. Stability away from Γ wasn't calculated. Intensities are areas, averaged over directions and for a mole of the formula as it's written. A relative one has the largest as 100, and is null where symmetry forbids the line. Brackets give the direction of the field that is absorbed. Only the main shares of the kinetic energy are given.", "The remaining notes are on the crystal's structure and ground state.", "r²SCAN puts Cu's and Ag's filled d levels too high, so such a compound's gap is typically 1 to 2 eV too narrow, and can close."], "caution": "Some of these results are doubtful; see the notes after them.", "values": {"infrared_active_lines": 22, "strongest_line_cm-1": 460, "its_intensity_km_per_mol": 474, "total_intensity_km_per_mol": 2089, "highest_polar_longitudinal_frequency_cm-1": 549, "lines": [{"frequency_cm-1": 21, "symmetry": "B1", "relative_intensity": null, "raman_active": true, "kinetic_energy": "F 100%"}, {"frequency_cm-1": 36, "symmetry": "E (⊥ c)", "relative_intensity": 0, "raman_active": true, "kinetic_energy": "Ag 77%"}, {"frequency_cm-1": 66, "symmetry": "E (⊥ c)", "relative_intensity": 0, "raman_active": true, "kinetic_energy": "In 43%, F 42%"}, {"frequency_cm-1": 66, "symmetry": "A2", "relative_intensity": null, "raman_active": false, "kinetic_energy": "F 100%"}, {"frequency_cm-1": 76, "symmetry": "B2", "relative_intensity": null, "raman_active": true, "kinetic_energy": "Ag 73%"}, {"frequency_cm-1": 96, "symmetry": "E (⊥ c)", "relative_intensity": 11, "raman_active": true, "kinetic_energy": "Ag 59%, F 32%"}, {"frequency_cm-1": 102, "symmetry": "A2", "relative_intensity": null, "raman_active": false, "kinetic_energy": "F 100%"}, {"frequency_cm-1": 129, "symmetry": "B1", "relative_intensity": null, "raman_active": true, "kinetic_energy": "F 100%"}, {"frequency_cm-1": 130, "symmetry": "A1 (∥ c)", "relative_intensity": 1, "raman_active": true, "kinetic_energy": "Ag 66%, In 23%"}, {"frequency_cm-1": 142, "symmetry": "B2", "relative_intensity": null, "raman_active": true, "kinetic_energy": "In 64%, F 21%, Ag 15%"}, {"frequency_cm-1": 153, "symmetry": "E (⊥ c)", "relative_intensity": 3, "raman_active": true, "kinetic_energy": "F 93%"}, {"frequency_cm-1": 155, "symmetry": "E (⊥ c)", "relative_intensity": 6, "raman_active": true, "kinetic_energy": "F 60%, In 32%"}, {"frequency_cm-1": 185, "symmetry": "E (⊥ c)", "relative_intensity": 39, "raman_active": true, "kinetic_energy": "F 67%, In 29%"}, {"frequency_cm-1": 221, "symmetry": "E (⊥ c)", "relative_intensity": 3, "raman_active": true, "kinetic_energy": "F 95%"}, {"frequency_cm-1": 231, "symmetry": "B2", "relative_intensity": null, "raman_active": true, "kinetic_energy": "F 66%, Mg 30%"}, {"frequency_cm-1": 240, "symmetry": "E (⊥ c)", "relative_intensity": 1, "raman_active": true, "kinetic_energy": "F 77%"}, {"frequency_cm-1": 244, "symmetry": "A1 (∥ c)", "relative_intensity": 45, "raman_active": true, "kinetic_energy": "F 68%, In 25%"}, {"frequency_cm-1": 251, "symmetry": "B1", "relative_intensity": null, "raman_active": true, "kinetic_energy": "F 100%"}, {"frequency_cm-1": 256, "symmetry": "A2", "relative_intensity": null, "raman_active": false, "kinetic_energy": "F 100%"}, {"frequency_cm-1": 261, "symmetry": "E (⊥ c)", "relative_intensity": 1, "raman_active": true, "kinetic_energy": "F 71%, Mg 19%"}, {"frequency_cm-1": 269, "symmetry": "A1 (∥ c)", "relative_intensity": 7, "raman_active": true, "kinetic_energy": "F 98%"}, {"frequency_cm-1": 272, "symmetry": "B2", "relative_intensity": null, "raman_active": true, "kinetic_energy": "F 87%"}, {"frequency_cm-1": 326, "symmetry": "E (⊥ c)", "relative_intensity": 23, "raman_active": true, "kinetic_energy": "Mg 48%, F 48%"}, {"frequency_cm-1": 335, "symmetry": "E (⊥ c)", "relative_intensity": 23, "raman_active": true, "kinetic_energy": "Mg 51%, F 41%", "motion": "stretches Mg–F"}, {"frequency_cm-1": 337, "symmetry": "A1 (∥ c)", "relative_intensity": 9, "raman_active": true, "kinetic_energy": "Mg 46%, F 44%"}, {"frequency_cm-1": 348, "symmetry": "B2", "relative_intensity": null, "raman_active": true, "kinetic_energy": "F 85%"}, {"frequency_cm-1": 376, "symmetry": "A1 (∥ c)", "relative_intensity": 48, "raman_active": true, "kinetic_energy": "F 80%, Mg 16%", "motion": "stretches Mg–F and In–F"}, {"frequency_cm-1": 377, "symmetry": "E (⊥ c)", "relative_intensity": 14, "raman_active": true, "kinetic_energy": "F 67%, Mg 23%", "motion": "stretches In–F"}, {"frequency_cm-1": 391, "symmetry": "A1 (∥ c)", "relative_intensity": 28, "raman_active": true, "kinetic_energy": "F 76%, Mg 24%", "motion": "stretches Mg–F and In–F"}, {"frequency_cm-1": 395, "symmetry": "B2", "relative_intensity": null, "raman_active": true, "kinetic_energy": "F 96%", "motion": "stretches In–F"}, {"frequency_cm-1": 447, "symmetry": "B2", "relative_intensity": null, "raman_active": true, "kinetic_energy": "F 60%, Mg 37%", "motion": "stretches Mg–F"}, {"frequency_cm-1": 460, "symmetry": "E (⊥ c)", "relative_intensity": 100, "raman_active": true, "kinetic_energy": "F 81%", "motion": "stretches Mg–F and In–F"}, {"frequency_cm-1": 462, "symmetry": "E (⊥ c)", "relative_intensity": 63, "raman_active": true, "kinetic_energy": "F 84%", "motion": "stretches In–F and Mg–F"}, {"frequency_cm-1": 471, "symmetry": "A1 (∥ c)", "relative_intensity": 9, "raman_active": true, "kinetic_energy": "F 94%", "motion": "stretches In–F"}, {"frequency_cm-1": 488, "symmetry": "B2", "relative_intensity": null, "raman_active": true, "kinetic_energy": "F 87%", "motion": "stretches In–F"}, {"frequency_cm-1": 521, "symmetry": "A1 (∥ c)", "relative_intensity": 4, "raman_active": true, "kinetic_energy": "F 98%", "motion": "stretches In–F and Mg–F"}, {"frequency_cm-1": 544, "symmetry": "B2", "relative_intensity": null, "raman_active": true, "kinetic_energy": "F 84%", "motion": "stretches In–F and Mg–F"}]}, "structure": {"cell": {"a": 5.036, "c": 9.84}, "sites": [["Ag", "2a", 0, 0, 0], ["Mg", "2a", 0, 0, 0.3309], ["In", "2a", 0, 0, 0.6697], ["F", "4c", 0.1721, 0.1721, 0.4954], ["F", "4c", 0.2102, 0.2102, 0.1954], ["F", "4c", 0.2222, 0.2222, 0.8083]], "relaxed_in": "r²SCAN", "starting_structure": "a calculated one from the Alexandria database"}, "ground_state": {"method": "r²SCAN", "program": "dft", "energy_above_hull_meV_per_atom": 39, "magnetic_order": "none"}, "notes_on_the_results": {"notes": ["The Born charges, as means over directions and each element's atoms, are 1.32 for Ag, 2.16 for Mg, 3.15 for In and −1.10 for F. A line's dipole needn't follow from the mean Born charges, since their principal values run from −1.59 to −0.71 for F.", "The lowest vibration at Γ, at 21 cm⁻¹, is too near zero to tell whether the crystal would distort.", "The stiffness against its softest strain is too small, or too uncertain, to tell whether the structure is mechanically stable."]}, "run_times": {"this_property": ["r²SCAN DFPT Γ-point phonons, permittivity and Born charges with their ground state (18 atoms, 64 k-points, further k-points of its own for the field's response): 54 s on 16 vCPUs (AMD EPYC)."]}}